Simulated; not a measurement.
{"formula": "Mg2BeBr6", "space_group": "C2/c", "property": "refractive index and optical absorption", "method": {"name": "r²SCAN+rVV10 by independent particles, moved to HSE06's gap, without excitons, local fields, phonons or spin–orbit coupling", "program": "dft", "known_error": "In our tests on 54 crystals with direct gaps over 1.2 eV, it missed the refractive index measured below the gap by 3% on average, while Abbe numbers were about a quarter too high, and absorption near the edge was often only half the measured."}, "notes": ["The onsets rest on HSE06's gap, which is too narrow in such halides, and leave out excitons, which lower a real edge and so take back part of that error. In our tests on five, that gap lay from 1.5 eV under the measured edge of absorption to 0.3 above it.", "The remaining notes are on the crystal's structure and ground state.", "The gap of a halide in r²SCAN+rVV10 is typically 25 to 35% too narrow, by our tests."], "caution": "Some of these results are doubtful; see the notes after them.", "values": {"refractive_index_at_long_wavelengths": 1.75, "electronic_permittivity": 3.08, "refractive_index_at_589_nm": 1.78, "refractive_index_at_589_nm_by_polarisation": {"at 53° from c": 1.77, "along b": 1.79, "at 24° from a": 1.8}, "birefringence_at_long_wavelengths": 0.025, "birefringence_at_589_nm": 0.026, "abbe_number": 37, "onset_of_direct_absorption_at_1_per_μm_eV": 5.62, "onset_above_band_gap_eV": 0.1, "onset_of_direct_absorption_at_10_per_μm_eV": 6.45, "direct_absorption_at_589_nm_per_μm": 0, "efficiency_of_an_ideal_solar_cell_0.5_μm_thick_by_direct_absorption_percent": 0.0}, "structure": {"cell": {"a": 13.627, "b": 14.027, "c": 6.326, "beta": 118.56}, "sites": [["Mg", "8f", 0.2088, 0.0892, 0.4043], ["Be", "4e", 0, 0.3123, 0.25], ["Br", "8f", 0.1013, 0.4003, 0.5683], ["Br", "8f", 0.1102, 0.2329, 0.1504], ["Br", "8f", 0.1498, 0.0748, 0.7204]], "relaxed_in": "r²SCAN+rVV10", "starting_structure": "a calculated one from the Alexandria database"}, "ground_state": {"method": "r²SCAN+rVV10", "program": "dft", "energy_above_hull_meV_per_atom": 86, "magnetic_order": "none"}, "notes_on_the_results": {"notes": ["Every transition is moved up by 0.57 eV, which makes the least direct gap 5.59 eV, as in HSE06. The band gap in HSE06 is 5.52 eV, and without phonons nothing is absorbed between the two.", "The transition across r²SCAN+rVV10's least direct gap, at Γ, is allowed: its Kane energy 2|p|²/m is 5.41 eV, as a mean over polarisations. That is summed over the 2 transitions within about 0.03 eV of the lowest.", "Some polarisation reaches 1 per μm at 5.60 eV, and at 5.93 eV all of them do, a spread of 0.33 eV. The first polarisation lies at 54° from c and the last at 25° from a, 90° apart.", "Up to 13 eV, the mean ε₂, smoothed by 0.1 eV, has a peak of 5.5 at 9.1 eV.", "Spin–orbit coupling, which is left out, narrows the band gap by 0.06 eV, and may move the onsets by as much.", "The remaining notes are on the crystal's structure and ground state.", "The crystal's relaxation moved far from the starting structure."]}, "run_times": {"this_property": ["HSE06 single point with band energies (18 atoms, 12 k-points, bands at 4 k-points): 21 s on 16 vCPUs (Intel Xeon).", "r²SCAN+rVV10 single point with independent-particle optics (18 atoms, 36 k-points, 158 bands, k·p interpolation between the k-points): 3.0 min on 4 vCPUs (Intel Xeon).", "r²SCAN+rVV10 single point with independent-particle optics (18 atoms, 36 k-points, 1 k-point for the optics, 52 empty bands): 16 s on 16 vCPUs (Intel Xeon).", "Together these used 22 vCPU-minutes."]}}